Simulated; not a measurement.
{"formula": "Y4Zn2S", "space_group": "C2/m", "property": "relaxed structure and formation energy", "method": {"name": "r²SCAN", "program": "dft", "known_error": "On alloys and other crystals with few anions or none in our tests, it missed measured formation enthalpies by 0.05 eV per atom and volumes by 1.5% on average. Its competing phases and elements may have used any of our builds. Put on one zero, their energies agreed within 0.13 meV per atom in nine of ten, but about one magnetic run in fifty ended in another state."}, "notes": ["A learned potential took the relaxation's first steps, and DFT finished it. No distortion of lower symmetry was looked for, except any that an order of spins or orbitals brings, so the crystal may be unstable against one.", "The hull is built from a list of measured and predicted phases of these elements, in the same method. Most of those were relaxed by a learned potential and then loosely by DFT, which in a few left the potential's cell as it was.", "In our tests the cohesive energies of 22 transition metals missed by 0.4 eV per atom on average, and a compound carries its elements' errors in proportion.", "The states at the Fermi level are averaged over about 0.1 eV.", "A label such as Y1 counts that element's sites, in the structure's order.", "The formation energy is relative to hcp Y (ferromagnetic in r²SCAN, unlike the real metal; the moments lower that metal by about 40 meV per Y atom), hcp Zn and orthorhombic S₈.", "Our list of phases has no other structure of this formula, so none was compared."], "caution": "Some of these results are doubtful; see the notes after them.", "structure": {"cell": {"a": 12.661, "b": 3.89, "c": 8.637, "beta": 125.46}, "sites": [["Y", "4i", 0.0883, 0, 0.376], ["Y", "4i", 0.326, 0, 0.9132], ["Zn", "4i", 0.3866, 0, 0.3275], ["S", "2a", 0, 0, 0]], "relaxed_in": "r²SCAN", "before_relaxation": {"source": "a calculated one from the Alexandria database", "space_group": "C2/m", "cell": {"a": 12.605, "b": 3.914, "c": 8.626, "beta": 125.13}, "sites": [["Y", "4i", 0.0915, 0, 0.3759], ["Y", "4i", 0.3273, 0, 0.9162], ["Zn", "4i", 0.3856, 0, 0.3287], ["S", "2a", 0, 0, 0]]}}, "values": {"formation_energy_eV_per_atom": -0.862, "energy_above_hull_meV_per_atom": 24, "cohesive_energy_eV_per_atom": 4.06, "band_gap_eV": 0.0, "states_at_fermi_level_per_eV_per_atom": 0.49, "unenhanced_sommerfeld_coefficient_mJ_per_K2_per_mol_of_atoms": 1.15, "density_g_per_cm3": 4.97, "volume_Å3_per_atom": 24.75, "magnetic_order": "antiferromagnetic", "kind_of_order_is_decided_in_this_method": true, "net_moment_μB_per_formula_unit": 0.0, "dimensions_of_bonding": 3, "is_polar": false, "nearest_neighbours_Å": {"Zn–Zn": 2.68, "Y–S": 2.7}, "neighbours": {"Y1": "1 S at 2.75 Å and 4 Zn (2 at 3.04 and 2 at 3.08 Å)", "Y2": "2 S at 2.70 Å (92° apart), 3 Zn (2 at 2.98 and 1 at 3.20 Å) and 2 Y at 3.62 Å", "Zn": "1 Zn at 2.68 Å and 7 Y at 2.98 to 3.20 Å", "S": "6 Y (4 at 2.70 and 2 at 2.75 Å) [SY₆ octahedron]"}, "lowest_mixture_of_other_formulas": [{"formula": "Y4ZnS2", "space_group": "Cmcm", "share_of_atoms": 0.5, "formation_energy_eV_per_atom": -1.435, "structure_is_from": "Alexandria"}, {"formula": "YZn", "space_group": "Pm-3m", "share_of_atoms": 0.286, "formation_energy_eV_per_atom": -0.385, "structure_is_from": "the Materials Project"}, {"formula": "Y2Zn", "space_group": "Pnma", "share_of_atoms": 0.214, "formation_energy_eV_per_atom": -0.273, "structure_is_from": "OQMD"}], "energy_above_that_mixture_meV_per_atom": 24}, "notes_on_the_results": {"notes": ["The relaxed crystal is itself among the listed phases, one from Alexandria.", "DFT often gives a metal weak moments that the real one lacks, so this one's may not be real."]}, "run_times": {"relaxation_and_ground_state": ["The learned potential PET-MAD, first guess at the structure, which DFT may not use (7 atoms): 21 s on 4 vCPUs (AMD EPYC).", "r²SCAN single point, 5 runs (7 atoms): from 11 s (200 k-points, light settings) to 49 s (192 k-points, spin-polarised, light settings) on 4 vCPUs, summing to 2.5 min.", "r²SCAN single point, 6 runs (spin-polarised): from 21 s to 36 s (both of those: 14 atoms, 96 k-points, light settings) on 16 vCPUs (AMD EPYC), summing to 2.9 min.", "r²SCAN relaxation, 2 runs (7 atoms, 240 k-points, spin-polarised, 5 steps): 27 s each on 16 vCPUs (AMD EPYC).", "r²SCAN single point with band energies (7 atoms, 540 k-points, bands at 347 k-points, spin-polarised): 61 s on 16 vCPUs (AMD EPYC).", "Together these used 88 vCPU-minutes."]}}